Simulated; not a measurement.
{"formula": "BaSrAuZn", "space_group": "Amm2", "property": "Bader charges", "method": {"name": "r²SCAN, with Bader's analysis of the density", "program": "our DFT code", "known_error": "In our tests on over 100 crystals, our DFT code's and VASP's mean charges of an element differed by 0.01 e in the median, and by about 0.3 e at most, in perchlorates, where our DFT code's match a calculation with all the electrons."}, "notes": ["A Bader charge is not an oxidation state: in a salt it's usually smaller, and in an alloy it also counts how the atoms share the space.", "Our own script averages the atoms' charges, and gives any maximum of the density on a bond between two like atoms of a non-metal or metalloid to those atoms.", "Electrons between the atoms, as in an electride, count as an atom's unless the density has a maximum there.", "The values leave out spin–orbit coupling."], "structure": {"cell": {"a": 4.6, "b": 4.697, "c": 12.065}, "sites": [["Ba", "2a", 0, 0, 0], ["Sr", "2b", 0.5, 0, 0.2839], ["Au", "2a", 0, 0, 0.7084], ["Zn", "2b", 0.5, 0, 0.593]], "relaxed_in": "r²SCAN", "starting_structure": "a calculated one from the Alexandria database"}, "values": {"mean_charges_e": {"Ba": 1.07, "Sr": 1.27, "Au": -1.6, "Zn": -0.74}, "mean_basin_volumes_Å3": {"Ba": 32.9, "Sr": 24.3, "Au": 41.3, "Zn": 31.9}}, "ground_state": {"method": "r²SCAN", "program": "our DFT code", "energy_above_hull_meV_per_atom": 23, "magnetic_order": "none"}, "run_times": {"this_property": ["Our DFT code, r²SCAN single point with Bader charges (4 atoms, 1,600 k-points): 52 s on 4 vCPUs (AMD EPYC)."]}}